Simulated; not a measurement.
{"formula": "CsLaCo2Br8", "space_group": "R-3", "property": "Bader charges", "method": {"name": "r²SCAN+U+rVV10 (U = 2.3 eV on Co), with Bader's analysis of the density", "program": "our DFT code", "known_error": "In our tests on over 100 crystals, our DFT code's and VASP's mean charges of an element differed by 0.01 e in the median, and by about 0.3 e at most, in perchlorates, where our DFT code's match a calculation with all the electrons."}, "notes": ["A Bader charge is not an oxidation state: in a salt it's usually smaller, and in an alloy it also counts how the atoms share the space.", "Our own script averages the atoms' charges, and gives any maximum of the density on a bond between two like atoms of a non-metal or metalloid to those atoms.", "The remaining notes are on the crystal's structure and ground state.", "In our tests on five chlorides and bromides, the gap in r²SCAN with a U was up to 1.5 eV too narrow.", "r²SCAN+U+rVV10 can choose the wrong magnetic order, or give one to a crystal that really has none."], "caution": "The crystal's structure or ground state is in some doubt; see the notes after the results.", "structure": {"cell": {"a": 6.853, "c": 29.368}, "sites": [["Cs", "3a", 0, 0, 0], ["La", "3b", 0, 0, 0.5], ["Co", "6c", 0, 0, 0.2534], ["Br", "6c", 0, 0, 0.3331], ["Br", "18f", -0.0119, 0.3449, 0.442]], "relaxed_in": "r²SCAN+U+rVV10 (U = 2.3 eV on Co)", "starting_structure": "a calculated one from the Alexandria database"}, "values": {"mean_charges_e": {"Cs": 0.87, "La": 2.04, "Co": 1.09, "Br": -0.64}, "mean_basin_volumes_Å3": {"Cs": 39.8, "La": 21.9, "Co": 14.0, "Br": 38.6}}, "ground_state": {"method": "r²SCAN+U+rVV10", "program": "our DFT code", "energy_above_hull_meV_per_atom": 75, "magnetic_order": "antiferromagnetic", "kind_of_order_is_decided_in_this_method": false}, "notes_on_the_results": {"notes": ["The remaining notes are on the crystal's structure and ground state.", "The magnetic order is undecided, since the lowest states are too close to rank with confidence.", "The gap depends on the order: in r²SCAN+U+rVV10 and on the same k-points, another state, with a net moment of 6.0 μB per formula unit, has a gap that is 0.08 eV narrower."]}, "run_times": {"this_property": ["Our DFT code, r²SCAN+U+rVV10 single point with Bader charges (12 atoms, 108 k-points, spin-polarised): 28 s on 16 vCPUs (AMD EPYC)."]}}